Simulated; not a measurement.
{"formula": "Ca2MgIrO6", "space_group": "C2/m", "property": "altermagnetism and spin splitting", "method": {"name": "r²SCAN", "program": "dft", "known_error": "Its classing of a given order agreed with a second analysis for all 137 antiferromagnets in our tests, so it is as sure as the calculated order and structure."}, "notes": ["These values belong to the calculated collinear order, which may well not be the real one, and another order would have others.", "The values leave out spin–orbit coupling.", "The remaining notes are on the crystal's structure and ground state.", "The magnetic orders were compared without spin–orbit coupling, which is strong on Ir, and can change which is lowest.", "r²SCAN can choose the wrong magnetic order, or give one to a crystal that really has none."], "caution": "The crystal's structure or ground state is in some doubt; see the notes after the results.", "structure": {"cell": {"a": 9.408, "b": 5.45, "c": 5.49, "beta": 125.09}, "sites": [["Ca", "4i", 0.2491, 0, 0.7332], ["Mg", "2a", 0, 0, 0], ["Ir", "2d", 0, 0.5, 0.5], ["O", "4i", 0.2602, 0, 0.1656], ["O", "8j", 0.0523, 0.2546, 0.3112]], "relaxed_in": "r²SCAN", "starting_structure": "a calculated one from the Alexandria database"}, "values": {"is_altermagnet": false, "largest_spin_moment_within_a_sphere_μB": 1.13}, "ground_state": {"method": "r²SCAN", "program": "dft", "energy_above_hull_meV_per_atom": 20, "magnetic_order": "antiferromagnetic"}, "notes_on_the_results": {"notes": ["In the calculated order, spins are opposed in 2/3 of the Ir–Ir pairs at 5.44 Å and in 2/3 at 5.48 Å. The real crystal's pattern can be another.", "It isn't an altermagnet, since a translation takes one spin's atoms to the other's, which makes the two spins' bands the same at every k-point. None of the orders that were searched is one.", "The remaining notes are on the crystal's structure and ground state.", "The crystal's relaxation began in space group R-3 with 10 atoms in the primitive cell, and didn't keep that symmetry.", "The crystal lies 20 meV per atom above another structure of this formula, one from Alexandria in space group P2_1/c.", "Without a U, the gap in r²SCAN of a compound with moments on an open d shell can be several times too narrow."]}}